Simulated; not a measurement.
{"formula": "CdAl2Te4", "space_group": "I-4", "property": "point defect", "of": {"defect": "N on Te's site"}, "method": {"name": "r²SCAN+rVV10 supercell at one k-point, searched from several starting structures in PBEsol, corrected for its size, and set against HSE06's band edges", "program": "VASP 6.6.1, with our DFT code for the band edges and the permittivity, and pydefect 0.10.1 for the correction", "known_error": "Twenty-four acceptors' levels were 0.26 eV from measured ones on average, and mostly too deep, and localised holes were up to 0.8 eV too deep; formation energies were 0.5 eV off for Schottky and Frenkel pairs, nearly all in halides, and a like calculation of neutral oxygen vacancies was 0.8 eV off."}, "notes": ["Charges from +1 to −1 were calculated, in a supercell of 56 atoms whose images lie 12.4 Å apart. There, at one mean-value k-point, away from Γ, VASP relaxed ten defect structures with PBEsol, and then, with r²SCAN+rVV10, the best at each charge that the defect held. A relaxation stops, often at its first step in the second functional, once it is predicted to gain under 4 meV more in the first or 8 meV in the second, and that gain is counted. One that runs out of steps may have up to 50 meV left. The size correction (after Kumagai and Oba) uses a static permittivity of 9.5 to 9.6 by axis.", "N₂ is taken as no richer than at 1000 K and 1 bar, and all else is at 0 K.", "The remaining notes are on the crystal's structure and ground state.", "The gap in r²SCAN+rVV10 is typically 20 to 30% too narrow, by our tests.", "With spin–orbit coupling a gap in r²SCAN+rVV10 is usually too narrow, so it needn't be nearer the real one than the gap without."], "caution": "Some of these results are doubtful; see the notes after them.", "values": {"host_band_gap_eV": 2.57, "stable_charges": [0, -1], "further_charges_may_be_stable": true, "transition_levels": [{"charges": "0/-1", "above_valence_band_eV": 0.52, "below_conduction_band_eV": 2.05, "kind": "hole localised at the defect"}], "formation_energy_with_fermi_level_at_valence_band_top_eV": {"0": 3.34, "-1": 3.86}, "formation_energy_with_fermi_level_in_mid_gap_eV": 2.57, "growth_for_these_energies": {"favours_the_defect": "most", "chemical_potentials_from_elements_at_0_K_eV": {"N": -1.93, "Te": 0.0}, "in_equilibrium_with": ["elemental Te", "solid CdTe from the Materials Project", "solid AlN from the Materials Project"]}, "unpaired_electrons": {"0": 1, "-1": 0}, "capture_of_a_carrier": {"charge_before": 0, "captures": "electron", "zero_phonon_line_eV": 2.05, "relaxation_energy_eV": 0.44, "mean_phonon_energy_meV": 20, "huang_rhys_factor": 21.7, "classical_barrier_to_nonradiative_capture_eV": 1.48, "emission_peak_if_radiative_eV": 1.61, "emission_width_at_300_K_eV": 0.36}}, "structure": {"cell": {"a": 6.193, "c": 11.782}, "sites": [["Cd", "2a", 0, 0, 0], ["Al", "2b", 0, 0, 0.5], ["Al", "2c", 0, 0.5, 0.25], ["Te", "8g", 0.2261, 0.2455, 0.6378]], "relaxed_in": "r²SCAN+rVV10", "starting_structure": "a calculated one from the Materials Project"}, "ground_state": {"method": "r²SCAN+rVV10", "program": "our DFT code", "energy_above_hull_meV_per_atom": 0, "magnetic_order": "none"}, "notes_on_the_results": {"notes": ["Aligned by the mean electrostatic potential, HSE06's valence-band top lies 0.25 eV below r²SCAN+rVV10's, and its conduction-band bottom 0.12 eV above r²SCAN+rVV10's, whose gap is 2.20 eV with the supercell's settings. These values leave out spin–orbit coupling, which narrows the ground state's gap by 0.26 eV. Unless it is said below, a deep level stays put while those edges move, so its depth changes by that edge's shift.", "At the level (0/−1) the hole is localised on a pair of Te that were 4.38 Å apart. Its energy is taken from the orbital that it empties, in the distorted cell with that orbital filled, since r²SCAN would spread it out, and moves with the valence-band top from r²SCAN to HSE06. It isn't known whether the defect can turn positive, since no starting structure put a second hole into the first one's distortion.", "At a charge of −1, it has 2 Al at 1.80 Å and 1 Cd at 2.19 Å, where Te had 2 Al at 2.63 Å and 1 Cd at 2.83 Å, and lies 0.8 Å off the site. At a charge of 0 the defect has the localised hole. It is shared by two Te, which close from 4.38 to 3.88 Å and hold 38% and 36% of its orbital.", "At a charge of 0 the defect can capture an electron from the conduction-band bottom, which frees 2.05 eV. The atoms then move, by 5.8 amu^½ Å in mass-weighted distance, and give 0.44 eV to phonons, so the emission peaks at 1.61 eV. Of that relaxation, 0.06 eV is the correction for the cell's size, mostly for the ions' polarisation beyond it. The motion and its forces are only those within the cell. By the forces that set off that motion, the phonons' mean energy is 20 meV, and so the Huang–Rhys factor is 22. That makes the band 0.22 eV wide at half its height in the cold, and 0.36 eV at 300 K. The two states' parabolas cross 1.5 eV up, which is the classical barrier to capture without light. Any error in HSE06's gap passes into these energies. Stiff modes rule the phonons' mean energy, so the Huang–Rhys factor is a lower bound. In our tests in GaN, this method's emission peaks were 0.15 to 0.9 eV too low.", "With the Fermi level at the valence-band top, the formation energy is 5.26 eV at a charge of +1. By these runs that charge is never stable, and in a larger cell the defect may not keep it.", "Only the nearest neighbours are listed, so longer bonds may be left out. HSE06 often makes so wide a gap too narrow, by a few tenths of an eV or, in the widest, by over 2 eV, so levels may lie further from one edge or both than is given, and one just inside the true gap may be missed. The edges' error also passes into the formation energies of charged states, and of those with a shallow or localised carrier."]}, "run_times": {"this_property": ["Our DFT code, r²SCAN single point, 2 runs (7 atoms): 9 s (4×4×4 k-mesh) and 17 s (200 k-points) on 4 vCPUs (AMD EPYC).", "Our DFT code, r²SCAN single point with band energies, 2 runs (7 atoms, 4×4×4 k-mesh): 11 s (bands at 26 k-points) and 18 s (bands at 62 k-points) on 4 vCPUs (AMD EPYC).", "Our DFT code, HSE06 single point with band energies (7 atoms, 4×4×4 k-mesh, bands at 2 k-points): 56 s on 16 vCPUs (AMD EPYC).", "Our DFT code, r²SCAN single point with band energies (7 atoms, 75 k-points, bands at 4 k-points): 9 s on 4 vCPUs (Intel Xeon 6975P-C).", "Our DFT code, r²SCAN DFPT Γ-point phonons, permittivity and Born charges with their ground state (7 atoms, 75 k-points, 7×7×7 k-mesh for the density and further k-points of its own for the field's response): 2.2 min on 4 vCPUs (AMD EPYC 9R45).", "pydefect, finite-size charge corrections, 17 runs: 2 to 5 s each on 4 vCPUs (Intel Xeon), summing to 46 s.", "Its runs, timed or not, include those on the perfect crystal, and any on an element, but not those behind its hull of competing phases."]}}